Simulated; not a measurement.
{"formula": "YCu2AlSi", "space_group": "I4mm", "property": "Bader charges", "method": {"name": "r²SCAN, with Bader's analysis of the density", "program": "our DFT code", "known_error": "In our tests on over 100 crystals, our DFT code's and VASP's mean charges of an element differed by 0.01 e in the median, and by about 0.3 e at most, in perchlorates, where our DFT code's match a calculation with all the electrons."}, "notes": ["A Bader charge is not an oxidation state: in a salt it's usually smaller, and in an alloy it also counts how the atoms share the space.", "Our own script averages the atoms' charges, and gives any maximum of the density on a bond between two like atoms of a non-metal or metalloid to those atoms.", "Electrons between the atoms, as in an electride, count as an atom's unless the density has a maximum there."], "values": {"mean_charges_e": {"Y": 1.68, "Cu": -0.91, "Al": 1.17, "Si": -1.03}, "mean_basin_volumes_Å3": {"Y": 15.6, "Cu": 17.5, "Al": 10.6, "Si": 20.8}}, "structure": {"cell": {"a": 4.043, "c": 10.025}, "sites": [["Y", "2a", 0, 0, 0], ["Cu", "4b", 0, 0.5, 0.2408], ["Al", "2a", 0, 0, 0.374], ["Si", "2a", 0, 0, 0.6196]], "relaxed_in": "r²SCAN", "starting_structure": "a calculated one from the Open Quantum Materials Database"}, "ground_state": {"method": "r²SCAN", "program": "our DFT code", "energy_above_hull_meV_per_atom": 53, "magnetic_order": "none"}, "run_times": {"this_property": ["Our DFT code, r²SCAN single point with Bader charges (5 atoms, 1,125 k-points): 21 s on 4 vCPUs (AMD EPYC)."]}}